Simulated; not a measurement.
{"material": "amorphous Be₂Nd₂O₅ on GaN", "family": "amorphous insulators on GaN and silicon carbide", "design": {"channel": "GaN", "host": "Be", "guest": "Nd", "share": 0.5, "nitrogen": 0}, "what": "one periodic stack of amorphous Be₂Nd₂O₅ and GaN(0001), with two interfaces", "formula": "Be26Ga120Nd26H18N120O74", "method": "Quenched from the melt with the learned potential PET-MAD, and partly relaxed in r²SCAN (our DFT code) with the channel's inner planes held. The barriers use this stack's line-up, HSE06 edges for the channel, and dielectric-dependent PBE0 edges for the vibrating glass. The channel is two mirrored halves, whose backs are capped with hydrogen and face each other across a gap.", "check_against_measurements": {"summary": "Barriers for holes were compared with 18 photoemission values from three groups, mostly of simple oxides on GaN. A change of insulator within one group's values was 0.63 eV off, against 1.03 eV for predicting no change, but among the metal oxides alone it was hardly better than predicting no change. Barriers for electrons failed the same check (1.6 eV off, no better than no change), and oxynitrides, the interface's own dipole and the other properties are unchecked.", "properties": {"barrier for holes": {"bar": "missed, with an error in a change of 0.63 eV, where 0.5 was allowed and predicting no change gives 1.03", "least_change_taken_as_resolved": "0.65 eV"}}, "failed": {"barrier for electrons": "an error in a change of 1.63 eV, against a bar of 0.50 and 1.60 for predicting no change"}}, "known_limit": "Against 12 measured cases on GaN and SiC, ten of this method's conduction edges were within about 0.8 eV, as often high as low. MgO's was about 3 eV too low, and that of an oxide of Al and Ti 1.5 eV too high. So a change in the barrier for electrons between insulators was no better than predicting none. Where our DFT code holds a lanthanide's 4f shell in the core, it uses pslibrary's PAW files with an added f projector. That projector was set by agreement with VASP, so a repeat in VASP isn't wholly independent.", "caveats": ["The learned potential treated Nd as La. DFT has Nd with its 4f shell in the core, so the edges leave out any 4f levels.", "By our own rule, a cell is partly crystallised if its cations' strongest Bragg peak is over half a perfect crystal's. Glassy ones have 0.15 to 0.4 of it, and some lie between.", "The hybrid's gaps of these glasses can miss those of real films by about 2 eV either way. Silica's is 9.9 eV against a measured 8.9 (Afanas'ev and Stesmans, 2000), and MgO's barriers on GaN are 2.3 eV for holes and 0.1 for electrons, against a measured 1.2 and 2.8 (Supardan and colleagues, 2019)."], "quench_ps": 13.8, "partly_crystallised": false, "strongest_bragg_peak_of_the_cations": 0.169, "barriers_ev": {"electrons": 1.794, "holes": 0.916}, "r2scan_gap_at_one_k_point_ev": 2.25, "largest_force_left_ev_angstrom": 0.389, "structure_from_learned_potential": {"lattice_angstrom": [[9.567, 5.524, 0.0], [-9.567, 5.524, 0.0], [0.0, 0.0, 46.278]], "sites_fractional": [["Ga", 0.0082, 0.5055, 0.6069], ["Ga", 0.1726, 0.8309, 0.6053], ["Ga", 0.0133, 0.9972, 0.6048], ["Ga", 0.172, 0.3354, 0.6104], ["Ga", 0.3336, 0.6613, 0.6047], ["Ga", 0.3384, 0.1653, 0.6088], ["Ga", 0.504, 0.4954, 0.6058], ["Ga", 0.6671, 0.8245, 0.6058], ["Ga", 0.5057, 0.001, 0.6045], ["Ga", 0.6727, 0.3317, 0.6047], ["Ga", 0.8403, 0.6628, 0.6064], ["Ga", 0.8367, 0.1652, 0.5983], ["N", 0.1715, 0.6656, 0.5908], ["N", 0.3389, 0.0012, 0.5923], ["N", 0.1741, 0.1722, 0.5936], ["N", 0.3366, 0.4961, 0.5926], ["N", 0.5031, 0.8306, 0.5926], ["N", 0.5029, 0.3281, 0.5928], ["N", 0.6729, 0.6629, 0.5919], ["N", 0.8383, 0.996, 0.5941], ["N", 0.6713, 0.1652, 0.5899], ["N", 0.839, 0.4971, 0.5919], ["N", 0.0042, 0.8274, 0.5909], ["N", 0.0048, 0.3346, 0.5938], ["Ga", 0.1672, 0.667, 0.5495], ["Ga", 0.3334, 0.0006, 0.5503], ["Ga", 0.169, 0.169, 0.5511], ["Ga", 0.3336, 0.499, 0.5505], ["Ga", 0.5, 0.8326, 0.5501], ["Ga", 0.4993, 0.332, 0.5505], ["Ga", 0.6675, 0.6653, 0.5501], ["Ga", 0.8339, 0.9973, 0.5496], ["Ga", 0.6656, 0.1667, 0.5483], ["Ga", 0.8343, 0.5002, 0.5501], ["Ga", 0.0002, 0.8314, 0.5496], ["Ga", 0.0036, 0.3365, 0.5501], ["N", 0.0, 0.5, 0.5363], ["N", 0.1667, 0.8333, 0.5363], ["N", 0.0, 0.0, 0.5363], ["N", 0.1667, 0.3333, 0.5363], ["N", 0.3333, 0.6667, 0.5363], ["N", 0.3333, 0.1667, 0.5363], ["N", 0.5, 0.5, 0.5363], ["N", 0.6667, 0.8333, 0.5363], ["N", 0.5, 0.0, 0.5363], ["N", 0.6667, 0.3333, 0.5363], ["N", 0.8333, 0.6667, 0.5363], ["N", 0.8333, 0.1667, 0.5363], ["Ga", 0.0, 0.5, 0.494], ["Ga", 0.1667, 0.8333, 0.494], ["Ga", 0.0, 0.0, 0.494], ["Ga", 0.1667, 0.3333, 0.494], ["Ga", 0.3333, 0.6667, 0.494], ["Ga", 0.3333, 0.1667, 0.494], ["Ga", 0.5, 0.5, 0.494], ["Ga", 0.6667, 0.8333, 0.494], ["Ga", 0.5, 0.0, 0.494], ["Ga", 0.6667, 0.3333, 0.494], ["Ga", 0.8333, 0.6667, 0.494], ["Ga", 0.8333, 0.1667, 0.494], ["N", 0.1667, 0.6667, 0.4802], ["N", 0.3333, 1.0, 0.4802], ["N", 0.1667, 0.1667, 0.4802], ["N", 0.3333, 0.5, 0.4802], ["N", 0.5, 0.8333, 0.4802], ["N", 0.5, 0.3333, 0.4802], ["N", 0.6667, 0.6667, 0.4802], ["N", 0.8333, 1.0, 0.4802], ["N", 0.6667, 0.1667, 0.4802], ["N", 0.8333, 0.5, 0.4802], ["N", 0.0, 0.8333, 0.4802], ["N", 1.0, 0.3333, 0.4802], ["Ga", 0.1667, 0.6667, 0.4379], ["Ga", 0.3333, 1.0, 0.4379], ["Ga", 0.1667, 0.1667, 0.4379], ["Ga", 0.3333, 0.5, 0.4379], ["Ga", 0.5, 0.8333, 0.4379], ["Ga", 0.5, 0.3333, 0.4379], ["Ga", 0.6667, 0.6667, 0.4379], ["Ga", 0.8333, 1.0, 0.4379], ["Ga", 0.6667, 0.1667, 0.4379], ["Ga", 0.8333, 0.5, 0.4379], ["Ga", 0.0, 0.8333, 0.4379], ["Ga", 1.0, 0.3333, 0.4379], ["N", 0.0, 0.5, 0.4241], ["N", 0.1667, 0.8333, 0.4241], ["N", 0.0, 0.0, 0.4241], ["N", 0.1667, 0.3333, 0.4241], ["N", 0.3333, 0.6667, 0.4241], ["N", 0.3333, 0.1667, 0.4241], ["N", 0.5, 0.5, 0.4241], ["N", 0.6667, 0.8333, 0.4241], ["N", 0.5, 0.0, 0.4241], ["N", 0.6667, 0.3333, 0.4241], ["N", 0.8333, 0.6667, 0.4241], ["N", 0.8333, 0.1667, 0.4241], ["Ga", 0.0, 0.5, 0.3818], ["Ga", 0.1667, 0.8333, 0.3818], ["Ga", 0.0, 0.0, 0.3818], ["Ga", 0.1667, 0.3333, 0.3818], ["Ga", 0.3333, 0.6667, 0.3818], ["Ga", 0.3333, 0.1667, 0.3818], ["Ga", 0.5, 0.5, 0.3818], ["Ga", 0.6667, 0.8333, 0.3818], ["Ga", 0.5, 0.0, 0.3818], ["Ga", 0.6667, 0.3333, 0.3818], ["Ga", 0.8333, 0.6667, 0.3818], ["Ga", 0.8333, 0.1667, 0.3818], ["N", 0.1667, 0.6667, 0.368], ["N", 0.3333, 1.0, 0.368], ["N", 0.1667, 0.1667, 0.368], ["N", 0.3333, 0.5, 0.368], ["N", 0.5, 0.8333, 0.368], ["N", 0.5, 0.3333, 0.368], ["N", 0.6667, 0.6667, 0.368], ["N", 0.8333, 1.0, 0.368], ["N", 0.6667, 0.1667, 0.368], ["N", 0.8333, 0.5, 0.368], ["N", 0.0, 0.8333, 0.368], ["N", 1.0, 0.3333, 0.368], ["H", 0.3333, 1.0, 0.3459], ["H", 0.1667, 0.1667, 0.3459], ["H", 0.3333, 0.5, 0.3459], ["H", 0.5, 0.8333, 0.3459], ["H", 0.6667, 0.6667, 0.3459], ["H", 0.6667, 0.1667, 0.3459], ["H", 0.8333, 0.5, 0.3459], ["H", 0.0, 0.8333, 0.3459], ["H", 1.0, 0.3333, 0.3459], ["Ga", 0.0099, 0.4949, 0.9988], ["Ga", 0.1465, 0.8206, 0.9988], ["Ga", 0.9982, 0.002, 0.0017], ["Ga", 0.1617, 0.3259, 0.9995], ["Ga", 0.3355, 0.6789, 0.0016], ["Ga", 0.328, 0.1631, 0.9999], ["Ga", 0.4961, 0.4951, 0.0003], ["Ga", 0.6665, 0.8263, 0.0024], ["Ga", 0.4967, 0.9995, 0.0083], ["Ga", 0.6669, 0.3345, 0.9988], ["Ga", 0.8261, 0.6677, 0.9975], ["Ga", 0.8276, 0.16, 0.9979], ["N", 0.164, 0.6664, 0.0145], ["N", 0.3236, 0.9911, 0.0125], ["N", 0.1672, 0.1663, 0.0155], ["N", 0.3283, 0.5018, 0.0123], ["N", 0.5047, 0.8371, 0.016], ["N", 0.4975, 0.3283, 0.0135], ["N", 0.6621, 0.6586, 0.0153], ["N", 0.8288, 0.9977, 0.0143], ["N", 0.6649, 0.1675, 0.0137], ["N", 0.8388, 0.5028, 0.011], ["N", 0.9896, 0.8306, 0.0142], ["N", 0.9945, 0.3236, 0.0135], ["Ga", 0.1658, 0.6665, 0.0563], ["Ga", 0.3295, 0.9988, 0.0565], ["Ga", 0.1667, 0.167, 0.0567], ["Ga", 0.3324, 0.4995, 0.0555], ["Ga", 0.5008, 0.8322, 0.058], ["Ga", 0.5, 0.3329, 0.0558], ["Ga", 0.667, 0.6651, 0.0566], ["Ga", 0.8332, 0.0004, 0.0562], ["Ga", 0.6694, 0.1693, 0.0567], ["Ga", 0.8351, 0.5017, 0.0547], ["Ga", 0.9979, 0.8325, 0.056], ["Ga", 0.9996, 0.3321, 0.0557], ["N", 0.0, 0.5, 0.07], ["N", 0.1667, 0.8333, 0.07], ["N", 0.0, 0.0, 0.07], ["N", 0.1667, 0.3333, 0.07], ["N", 0.3333, 0.6667, 0.07], ["N", 0.3333, 0.1667, 0.07], ["N", 0.5, 0.5, 0.07], ["N", 0.6667, 0.8333, 0.07], ["N", 0.5, 0.0, 0.07], ["N", 0.6667, 0.3333, 0.07], ["N", 0.8333, 0.6667, 0.07], ["N", 0.8333, 0.1667, 0.07], ["Ga", 0.0, 0.5, 0.1122], ["Ga", 0.1667, 0.8333, 0.1122], ["Ga", 0.0, 0.0, 0.1122], ["Ga", 0.1667, 0.3333, 0.1122], ["Ga", 0.3333, 0.6667, 0.1122], ["Ga", 0.3333, 0.1667, 0.1122], ["Ga", 0.5, 0.5, 0.1122], ["Ga", 0.6667, 0.8333, 0.1122], ["Ga", 0.5, 0.0, 0.1122], ["Ga", 0.6667, 0.3333, 0.1122], ["Ga", 0.8333, 0.6667, 0.1122], ["Ga", 0.8333, 0.1667, 0.1122], ["N", 0.1667, 0.6667, 0.1261], ["N", 0.3333, 1.0, 0.1261], ["N", 0.1667, 0.1667, 0.1261], ["N", 0.3333, 0.5, 0.1261], ["N", 0.5, 0.8333, 0.1261], ["N", 0.5, 0.3333, 0.1261], ["N", 0.6667, 0.6667, 0.1261], ["N", 0.8333, 1.0, 0.1261], ["N", 0.6667, 0.1667, 0.1261], ["N", 0.8333, 0.5, 0.1261], ["N", 0.0, 0.8333, 0.1261], ["N", 1.0, 0.3333, 0.1261], ["Ga", 0.1667, 0.6667, 0.1684], ["Ga", 0.3333, 1.0, 0.1684], ["Ga", 0.1667, 0.1667, 0.1684], ["Ga", 0.3333, 0.5, 0.1684], ["Ga", 0.5, 0.8333, 0.1684], ["Ga", 0.5, 0.3333, 0.1684], ["Ga", 0.6667, 0.6667, 0.1684], ["Ga", 0.8333, 1.0, 0.1684], ["Ga", 0.6667, 0.1667, 0.1684], ["Ga", 0.8333, 0.5, 0.1684], ["Ga", 0.0, 0.8333, 0.1684], ["Ga", 1.0, 0.3333, 0.1684], ["N", 0.0, 0.5, 0.1822], ["N", 0.1667, 0.8333, 0.1822], ["N", 0.0, 0.0, 0.1822], ["N", 0.1667, 0.3333, 0.1822], ["N", 0.3333, 0.6667, 0.1822], ["N", 0.3333, 0.1667, 0.1822], ["N", 0.5, 0.5, 0.1822], ["N", 0.6667, 0.8333, 0.1822], ["N", 0.5, 0.0, 0.1822], ["N", 0.6667, 0.3333, 0.1822], ["N", 0.8333, 0.6667, 0.1822], ["N", 0.8333, 0.1667, 0.1822], ["Ga", 0.0, 0.5, 0.2245], ["Ga", 0.1667, 0.8333, 0.2245], ["Ga", 0.0, 0.0, 0.2245], ["Ga", 0.1667, 0.3333, 0.2245], ["Ga", 0.3333, 0.6667, 0.2245], ["Ga", 0.3333, 0.1667, 0.2245], ["Ga", 0.5, 0.5, 0.2245], ["Ga", 0.6667, 0.8333, 0.2245], ["Ga", 0.5, 0.0, 0.2245], ["Ga", 0.6667, 0.3333, 0.2245], ["Ga", 0.8333, 0.6667, 0.2245], ["Ga", 0.8333, 0.1667, 0.2245], ["N", 0.1667, 0.6667, 0.2383], ["N", 0.3333, 1.0, 0.2383], ["N", 0.1667, 0.1667, 0.2383], ["N", 0.3333, 0.5, 0.2383], ["N", 0.5, 0.8333, 0.2383], ["N", 0.5, 0.3333, 0.2383], ["N", 0.6667, 0.6667, 0.2383], ["N", 0.8333, 1.0, 0.2383], ["N", 0.6667, 0.1667, 0.2383], ["N", 0.8333, 0.5, 0.2383], ["N", 0.0, 0.8333, 0.2383], ["N", 1.0, 0.3333, 0.2383], ["H", 0.3333, 1.0, 0.2604], ["H", 0.1667, 0.1667, 0.2604], ["H", 0.3333, 0.5, 0.2604], ["H", 0.5, 0.8333, 0.2604], ["H", 0.6667, 0.6667, 0.2604], ["H", 0.6667, 0.1667, 0.2604], ["H", 0.8333, 0.5, 0.2604], ["H", 0.0, 0.8333, 0.2604], ["H", 1.0, 0.3333, 0.2604], ["Nd", 0.49, 0.8381, 0.6731], ["O", 0.0876, 0.7868, 0.9605], ["Be", 0.1687, 0.1585, 0.9507], ["O", 0.6033, 0.9634, 0.7607], ["Be", 0.1859, 0.9721, 0.6552], ["O", 0.861, 0.8253, 0.8281], ["O", 0.1004, 0.4862, 0.732], ["Be", 0.9234, 0.5733, 0.6605], ["O", 0.9903, 0.0281, 0.7855], ["O", 0.7037, 0.5324, 0.8446], ["O", 0.6473, 0.3583, 0.7933], ["O", 0.1893, 0.8526, 0.734], ["Nd", 0.8768, 0.5132, 0.9381], ["Be", 0.8282, 0.6922, 0.852], ["Nd", 0.2502, 0.5833, 0.7826], ["Nd", 0.0518, 0.2755, 0.8396], ["Be", 0.6887, 0.3812, 0.7581], ["O", 0.6867, 0.1822, 0.6896], ["Be", 0.837, 0.3106, 0.8699], ["O", 0.4911, 0.0537, 0.9262], ["O", 0.6652, 0.64, 0.6879], ["O", 0.5723, 0.6446, 0.9139], ["Nd", 0.412, 0.492, 0.8685], ["O", 0.8473, 0.6438, 0.6461], ["O", 0.1389, 0.1312, 0.9167], ["Nd", 0.586, 0.555, 0.7994], ["O", 0.6467, 0.7531, 0.7704], ["Nd", 0.8933, 0.5267, 0.8105], ["O", 0.797, 0.1362, 0.9588], ["O", 0.5159, 0.4965, 0.6451], ["O", 0.3629, 0.7389, 0.9635], ["Nd", 0.8392, 0.9751, 0.7417], ["Be", 0.6908, 0.6303, 0.9001], ["Nd", 0.2262, 0.2248, 0.7835], ["Nd", 0.7333, 0.9111, 0.861], ["O", 0.5935, 0.2217, 0.7409], ["O", 0.5004, 0.5035, 0.9607], ["O", 0.69, 0.509, 0.7427], ["Be", 0.2968, 0.8266, 0.7175], ["O", 0.458, 0.9651, 0.7143], ["Be", 0.4426, 0.2031, 0.7338], ["O", 0.0885, 0.1093, 0.8611], ["O", 0.9491, 0.4118, 0.8419], ["Be", 0.5851, 0.1213, 0.7153], ["O", 0.0583, 0.3542, 0.7868], ["O", 0.5632, 0.0263, 0.6426], ["O", 0.8161, 0.9827, 0.9101], ["O", 0.3562, 0.7303, 0.7379], ["O", 0.4527, 0.7994, 0.803], ["O", 0.6898, 0.4892, 0.9019], ["Nd", 0.8815, 0.8674, 0.6754], ["Nd", 0.523, 0.6012, 0.7285], ["O", 0.3787, 0.4676, 0.7682], ["Be", 0.1845, 0.6912, 0.658], ["O", 0.8621, 0.4129, 0.7621], ["O", 0.1711, 0.3057, 0.9594], ["O", 0.6899, 0.3033, 0.8656], ["Be", 0.7095, 0.4479, 0.8714], ["Be", 0.6408, 0.1673, 0.6578], ["O", 0.1837, 0.0044, 0.6894], ["O", 0.2783, 0.5833, 0.8386], ["O", 0.9599, 0.8498, 0.7224], ["O", 0.3262, 0.5436, 0.6945], ["Be", 0.2762, 0.5059, 0.6626], ["Be", 0.6069, 0.8584, 0.786], ["Nd", 0.4912, 0.2617, 0.9269], ["O", 0.0485, 0.9708, 0.6417], ["Nd", 0.9479, 0.2913, 0.6938], ["Be", 0.2001, 0.2043, 0.887], ["O", 0.5514, 0.6743, 0.8383], ["Be", 0.5164, 0.8748, 0.734], ["O", 0.0369, 0.553, 0.646], ["Be", 0.6309, 0.6484, 0.9497], ["Be", 0.9884, 0.3652, 0.7558], ["O", 0.9282, 0.4071, 0.8988], ["Be", 0.4368, 0.7207, 0.8356], ["Nd", 0.9609, 0.8837, 0.9254], ["O", 0.8105, 0.7498, 0.8826], ["O", 0.6502, 0.7924, 0.9635], ["Nd", 0.1017, 0.9224, 0.8483], ["O", 0.3107, 0.6503, 0.6447], ["O", 0.6552, 0.7898, 0.6456], ["O", 0.5241, 0.0614, 0.8121], ["O", 0.2886, 0.6712, 0.9062], ["O", 0.3699, 0.2605, 0.8813], ["O", 0.0459, 0.4831, 0.96], ["O", 0.0177, 0.0335, 0.9632], ["Be", 0.1213, 0.923, 0.717], ["O", 0.199, 0.8357, 0.645], ["O", 0.6142, 0.8398, 0.7136], ["Nd", 0.9703, 0.2254, 0.9211], ["O", 0.1674, 0.3648, 0.6494], ["Nd", 0.7275, 0.1724, 0.7839], ["O", 0.9042, 0.0725, 0.6938], ["O", 0.8835, 0.5107, 0.6912], ["O", 0.1254, 0.8318, 0.8947], ["O", 0.306, 0.1509, 0.9604], ["Nd", 0.1196, 0.6038, 0.8725], ["Nd", 0.6414, 0.4176, 0.6835], ["O", 0.2678, 0.0517, 0.8135], ["O", 0.7446, 0.97, 0.8071], ["Nd", 0.6223, 0.941, 0.935], ["O", 0.427, 0.2456, 0.7029], ["O", 0.3836, 0.3637, 0.8231], ["O", 0.8957, 0.2118, 0.7421], ["O", 0.1097, 0.694, 0.7866], ["O", 0.4992, 0.8684, 0.8547], ["O", 0.8533, 0.1727, 0.867], ["Nd", 0.4866, 0.2261, 0.8368], ["Be", 0.503, 0.9274, 0.8251], ["Nd", 0.3152, 0.5362, 0.9399], ["Nd", 0.9656, 0.6266, 0.7345], ["Be", 0.8667, 0.9319, 0.8051], ["Be", 0.3176, 0.1444, 0.6816], ["O", 0.9718, 0.6797, 0.8484], ["O", 0.2246, 0.7129, 0.6921], ["Nd", 0.2777, 0.8555, 0.9308], ["Nd", 0.3155, 0.9367, 0.7778], ["Be", 0.2425, 0.6001, 0.7134], ["O", 0.6782, 0.3411, 0.9593], ["Be", 0.6087, 0.639, 0.6578], ["O", 0.328, 0.1299, 0.648], ["O", 0.7898, 0.6654, 0.9566], ["O", 0.1817, 0.3588, 0.8858], ["O", 0.6878, 0.3089, 0.6434], ["O", 0.3251, 0.135, 0.7554]]}, "structure_after_r2scan": {"lattice_angstrom": [[9.567, 5.524, 0.0], [-9.567, 5.524, 0.0], [0.0, 0.0, 46.278]], "sites_fractional": [["Ga", 0.0068, 0.5069, 0.6078], ["Ga", 0.1715, 0.8321, 0.6059], ["Ga", 0.0101, 0.9972, 0.6058], ["Ga", 0.1719, 0.3369, 0.6112], ["Ga", 0.3331, 0.6626, 0.6055], ["Ga", 0.3359, 0.1649, 0.6091], ["Ga", 0.5038, 0.4966, 0.6066], ["Ga", 0.6658, 0.8259, 0.6068], ["Ga", 0.5051, 0.0022, 0.606], ["Ga", 0.6707, 0.3328, 0.6056], ["Ga", 0.8395, 0.6646, 0.6076], ["Ga", 0.8361, 0.1661, 0.599], ["N", 0.1706, 0.6663, 0.5913], ["N", 0.3385, 0.0015, 0.5926], ["N", 0.1716, 0.1719, 0.5939], ["N", 0.3366, 0.4978, 0.593], ["N", 0.5025, 0.8322, 0.5931], ["N", 0.5012, 0.3289, 0.5931], ["N", 0.6724, 0.6648, 0.5925], ["N", 0.8365, 0.9965, 0.594], ["N", 0.67, 0.1662, 0.5907], ["N", 0.8376, 0.4982, 0.5925], ["N", 0.0034, 0.8284, 0.5914], ["N", 0.0043, 0.336, 0.5942], ["Ga", 0.1671, 0.6672, 0.55], ["Ga", 0.3336, 0.0007, 0.5507], ["Ga", 0.1687, 0.1689, 0.5515], ["Ga", 0.3337, 0.4993, 0.5509], ["Ga", 0.4998, 0.833, 0.5506], ["Ga", 0.4991, 0.3322, 0.5508], ["Ga", 0.6677, 0.6657, 0.5506], ["Ga", 0.8337, 0.9973, 0.55], ["Ga", 0.6653, 0.1668, 0.5489], ["Ga", 0.8343, 0.5005, 0.5506], ["Ga", 0.0001, 0.8315, 0.5501], ["Ga", 0.0036, 0.3367, 0.5505], ["N", 0.0, 0.5, 0.5363], ["N", 0.1667, 0.8333, 0.5363], ["N", 0.0, 0.0, 0.5363], ["N", 0.1667, 0.3333, 0.5363], ["N", 0.3333, 0.6667, 0.5363], ["N", 0.3333, 0.1667, 0.5363], ["N", 0.5, 0.5, 0.5363], ["N", 0.6667, 0.8333, 0.5363], ["N", 0.5, 0.0, 0.5363], ["N", 0.6667, 0.3333, 0.5363], ["N", 0.8333, 0.6667, 0.5363], ["N", 0.8333, 0.1667, 0.5363], ["Ga", 0.0, 0.5, 0.494], ["Ga", 0.1667, 0.8333, 0.494], ["Ga", 0.0, 0.0, 0.494], ["Ga", 0.1667, 0.3333, 0.494], ["Ga", 0.3333, 0.6667, 0.494], ["Ga", 0.3333, 0.1667, 0.494], ["Ga", 0.5, 0.5, 0.494], ["Ga", 0.6667, 0.8333, 0.494], ["Ga", 0.5, 0.0, 0.494], ["Ga", 0.6667, 0.3333, 0.494], ["Ga", 0.8333, 0.6667, 0.494], ["Ga", 0.8333, 0.1667, 0.494], ["N", 0.1667, 0.6667, 0.4802], ["N", 0.3333, 1.0, 0.4802], ["N", 0.1667, 0.1667, 0.4802], ["N", 0.3333, 0.5, 0.4802], ["N", 0.5, 0.8333, 0.4802], ["N", 0.5, 0.3333, 0.4802], ["N", 0.6667, 0.6667, 0.4802], ["N", 0.8333, 1.0, 0.4802], ["N", 0.6667, 0.1667, 0.4802], ["N", 0.8333, 0.5, 0.4802], ["N", 0.0, 0.8333, 0.4802], ["N", 1.0, 0.3333, 0.4802], ["Ga", 0.1667, 0.6667, 0.4379], ["Ga", 0.3333, 1.0, 0.4379], ["Ga", 0.1667, 0.1667, 0.4379], ["Ga", 0.3333, 0.5, 0.4379], ["Ga", 0.5, 0.8333, 0.4379], ["Ga", 0.5, 0.3333, 0.4379], ["Ga", 0.6667, 0.6667, 0.4379], ["Ga", 0.8333, 1.0, 0.4379], ["Ga", 0.6667, 0.1667, 0.4379], ["Ga", 0.8333, 0.5, 0.4379], ["Ga", 0.0, 0.8333, 0.4379], ["Ga", 1.0, 0.3333, 0.4379], ["N", 0.0, 0.5, 0.4241], ["N", 0.1667, 0.8333, 0.4241], ["N", 0.0, 0.0, 0.4241], ["N", 0.1667, 0.3333, 0.4241], ["N", 0.3333, 0.6667, 0.4241], ["N", 0.3333, 0.1667, 0.4241], ["N", 0.5, 0.5, 0.4241], ["N", 0.6667, 0.8333, 0.4241], ["N", 0.5, 0.0, 0.4241], ["N", 0.6667, 0.3333, 0.4241], ["N", 0.8333, 0.6667, 0.4241], ["N", 0.8333, 0.1667, 0.4241], ["Ga", 0.0, 0.5, 0.3818], ["Ga", 0.1667, 0.8333, 0.3818], ["Ga", 0.0, 0.0, 0.3818], ["Ga", 0.1667, 0.3333, 0.3818], ["Ga", 0.3333, 0.6667, 0.3818], ["Ga", 0.3333, 0.1667, 0.3818], ["Ga", 0.5, 0.5, 0.3818], ["Ga", 0.6667, 0.8333, 0.3818], ["Ga", 0.5, 0.0, 0.3818], ["Ga", 0.6667, 0.3333, 0.3818], ["Ga", 0.8333, 0.6667, 0.3818], ["Ga", 0.8333, 0.1667, 0.3818], ["N", 0.1667, 0.6667, 0.368], ["N", 0.3333, 1.0, 0.368], ["N", 0.1667, 0.1667, 0.368], ["N", 0.3333, 0.5, 0.368], ["N", 0.5, 0.8333, 0.368], ["N", 0.5, 0.3333, 0.368], ["N", 0.6667, 0.6667, 0.368], ["N", 0.8333, 1.0, 0.368], ["N", 0.6667, 0.1667, 0.368], ["N", 0.8333, 0.5, 0.368], ["N", 0.0, 0.8333, 0.368], ["N", 1.0, 0.3333, 0.368], ["H", 0.3333, 1.0, 0.3459], ["H", 0.1667, 0.1667, 0.3459], ["H", 0.3333, 0.5, 0.3459], ["H", 0.5, 0.8333, 0.3459], ["H", 0.6667, 0.6667, 0.3459], ["H", 0.6667, 0.1667, 0.3459], ["H", 0.8333, 0.5, 0.3459], ["H", 0.0, 0.8333, 0.3459], ["H", 1.0, 0.3333, 0.3459], ["Ga", 0.007, 0.5017, 0.9982], ["Ga", 0.1531, 0.831, 0.9972], ["Ga", 0.0004, 0.0068, 0.0008], ["Ga", 0.1626, 0.3329, 0.9982], ["Ga", 0.3366, 0.6831, 0.9995], ["Ga", 0.3286, 0.1707, 0.9982], ["Ga", 0.4954, 0.4992, 0.0005], ["Ga", 0.6698, 0.8327, 0.0029], ["Ga", 0.4965, 0.004, 0.008], ["Ga", 0.6628, 0.3354, 0.9985], ["Ga", 0.8327, 0.6703, 0.9993], ["Ga", 0.8324, 0.1682, 0.9977], ["N", 0.1668, 0.6734, 0.0134], ["N", 0.3259, 0.9998, 0.0122], ["N", 0.1682, 0.1727, 0.0148], ["N", 0.3294, 0.5071, 0.0121], ["N", 0.5048, 0.8405, 0.0153], ["N", 0.4967, 0.333, 0.0135], ["N", 0.665, 0.6636, 0.0152], ["N", 0.8319, 0.0042, 0.0143], ["N", 0.6662, 0.1709, 0.0136], ["N", 0.8351, 0.5023, 0.0118], ["N", 0.9945, 0.8361, 0.0142], ["N", 0.9973, 0.3317, 0.0132], ["Ga", 0.1661, 0.6673, 0.0554], ["Ga", 0.3292, 0.9998, 0.056], ["Ga", 0.1671, 0.1682, 0.056], ["Ga", 0.332, 0.5002, 0.0551], ["Ga", 0.5004, 0.8324, 0.0574], ["Ga", 0.4996, 0.3332, 0.0556], ["Ga", 0.667, 0.6655, 0.0566], ["Ga", 0.8341, 0.0016, 0.056], ["Ga", 0.6695, 0.1696, 0.0564], ["Ga", 0.8342, 0.5009, 0.0548], ["Ga", 0.9988, 0.8335, 0.0558], ["Ga", 0.0002, 0.3331, 0.0553], ["N", 0.0, 0.5, 0.07], ["N", 0.1667, 0.8333, 0.07], ["N", 0.0, 0.0, 0.07], ["N", 0.1667, 0.3333, 0.07], ["N", 0.3333, 0.6667, 0.07], ["N", 0.3333, 0.1667, 0.07], ["N", 0.5, 0.5, 0.07], ["N", 0.6667, 0.8333, 0.07], ["N", 0.5, 0.0, 0.07], ["N", 0.6667, 0.3333, 0.07], ["N", 0.8333, 0.6667, 0.07], ["N", 0.8333, 0.1667, 0.07], ["Ga", 0.0, 0.5, 0.1122], ["Ga", 0.1667, 0.8333, 0.1122], ["Ga", 0.0, 0.0, 0.1122], ["Ga", 0.1667, 0.3333, 0.1122], ["Ga", 0.3333, 0.6667, 0.1122], ["Ga", 0.3333, 0.1667, 0.1122], ["Ga", 0.5, 0.5, 0.1122], ["Ga", 0.6667, 0.8333, 0.1122], ["Ga", 0.5, 0.0, 0.1122], ["Ga", 0.6667, 0.3333, 0.1122], ["Ga", 0.8333, 0.6667, 0.1122], ["Ga", 0.8333, 0.1667, 0.1122], ["N", 0.1667, 0.6667, 0.1261], ["N", 0.3333, 1.0, 0.1261], ["N", 0.1667, 0.1667, 0.1261], ["N", 0.3333, 0.5, 0.1261], ["N", 0.5, 0.8333, 0.1261], ["N", 0.5, 0.3333, 0.1261], ["N", 0.6667, 0.6667, 0.1261], ["N", 0.8333, 1.0, 0.1261], ["N", 0.6667, 0.1667, 0.1261], ["N", 0.8333, 0.5, 0.1261], ["N", 0.0, 0.8333, 0.1261], ["N", 1.0, 0.3333, 0.1261], ["Ga", 0.1667, 0.6667, 0.1684], ["Ga", 0.3333, 1.0, 0.1684], ["Ga", 0.1667, 0.1667, 0.1684], ["Ga", 0.3333, 0.5, 0.1684], ["Ga", 0.5, 0.8333, 0.1684], ["Ga", 0.5, 0.3333, 0.1684], ["Ga", 0.6667, 0.6667, 0.1684], ["Ga", 0.8333, 1.0, 0.1684], ["Ga", 0.6667, 0.1667, 0.1684], ["Ga", 0.8333, 0.5, 0.1684], ["Ga", 0.0, 0.8333, 0.1684], ["Ga", 1.0, 0.3333, 0.1684], ["N", 0.0, 0.5, 0.1822], ["N", 0.1667, 0.8333, 0.1822], ["N", 0.0, 0.0, 0.1822], ["N", 0.1667, 0.3333, 0.1822], ["N", 0.3333, 0.6667, 0.1822], ["N", 0.3333, 0.1667, 0.1822], ["N", 0.5, 0.5, 0.1822], ["N", 0.6667, 0.8333, 0.1822], ["N", 0.5, 0.0, 0.1822], ["N", 0.6667, 0.3333, 0.1822], ["N", 0.8333, 0.6667, 0.1822], ["N", 0.8333, 0.1667, 0.1822], ["Ga", 0.0, 0.5, 0.2245], ["Ga", 0.1667, 0.8333, 0.2245], ["Ga", 0.0, 0.0, 0.2245], ["Ga", 0.1667, 0.3333, 0.2245], ["Ga", 0.3333, 0.6667, 0.2245], ["Ga", 0.3333, 0.1667, 0.2245], ["Ga", 0.5, 0.5, 0.2245], ["Ga", 0.6667, 0.8333, 0.2245], ["Ga", 0.5, 0.0, 0.2245], ["Ga", 0.6667, 0.3333, 0.2245], ["Ga", 0.8333, 0.6667, 0.2245], ["Ga", 0.8333, 0.1667, 0.2245], ["N", 0.1667, 0.6667, 0.2383], ["N", 0.3333, 1.0, 0.2383], ["N", 0.1667, 0.1667, 0.2383], ["N", 0.3333, 0.5, 0.2383], ["N", 0.5, 0.8333, 0.2383], ["N", 0.5, 0.3333, 0.2383], ["N", 0.6667, 0.6667, 0.2383], ["N", 0.8333, 1.0, 0.2383], ["N", 0.6667, 0.1667, 0.2383], ["N", 0.8333, 0.5, 0.2383], ["N", 0.0, 0.8333, 0.2383], ["N", 1.0, 0.3333, 0.2383], ["H", 0.3333, 1.0, 0.2604], ["H", 0.1667, 0.1667, 0.2604], ["H", 0.3333, 0.5, 0.2604], ["H", 0.5, 0.8333, 0.2604], ["H", 0.6667, 0.6667, 0.2604], ["H", 0.6667, 0.1667, 0.2604], ["H", 0.8333, 0.5, 0.2604], ["H", 0.0, 0.8333, 0.2604], ["H", 1.0, 0.3333, 0.2604], ["Nd", 0.4844, 0.8376, 0.6748], ["O", 0.1075, 0.8196, 0.9589], ["Be", 0.1646, 0.1725, 0.9496], ["O", 0.6055, 0.9699, 0.761], ["Be", 0.1739, 0.972, 0.6558], ["O", 0.8362, 0.8145, 0.8299], ["O", 0.0917, 0.4928, 0.7331], ["Be", 0.9195, 0.5762, 0.6616], ["O", 0.9741, 0.0432, 0.7918], ["O", 0.6851, 0.5196, 0.8457], ["O", 0.6362, 0.3666, 0.7939], ["O", 0.179, 0.8508, 0.7343], ["Nd", 0.8467, 0.4928, 0.9364], ["Be", 0.8073, 0.6763, 0.8554], ["Nd", 0.2388, 0.5866, 0.7826], ["Nd", 0.9931, 0.2288, 0.8359], ["Be", 0.6764, 0.388, 0.7589], ["O", 0.6795, 0.1919, 0.6914], ["Be", 0.7954, 0.2845, 0.8689], ["O", 0.4753, 0.0385, 0.9267], ["O", 0.6602, 0.6443, 0.6894], ["O", 0.5043, 0.5996, 0.9024], ["Nd", 0.3629, 0.4707, 0.8629], ["O", 0.8414, 0.6453, 0.6474], ["O", 0.1269, 0.1439, 0.9159], ["Nd", 0.5729, 0.558, 0.8005], ["O", 0.6533, 0.766, 0.773], ["Nd", 0.875, 0.5272, 0.8111], ["O", 0.8036, 0.153, 0.9584], ["O", 0.5191, 0.5005, 0.6458], ["O", 0.3713, 0.7424, 0.961], ["Nd", 0.8296, 0.9813, 0.7435], ["Be", 0.6452, 0.6046, 0.8982], ["Nd", 0.2158, 0.2309, 0.7835], ["Nd", 0.6992, 0.8855, 0.8629], ["O", 0.5795, 0.2215, 0.7432], ["O", 0.5123, 0.5265, 0.9611], ["O", 0.6795, 0.514, 0.7429], ["Be", 0.2909, 0.8303, 0.7181], ["O", 0.4526, 0.9675, 0.7149], ["Be", 0.429, 0.2044, 0.7344], ["O", 0.065, 0.0942, 0.8616], ["O", 0.8921, 0.3721, 0.8381], ["Be", 0.5727, 0.1267, 0.7163], ["O", 0.0549, 0.3567, 0.7872], ["O", 0.557, 0.0267, 0.6446], ["O", 0.7967, 0.9736, 0.9107], ["O", 0.3511, 0.7353, 0.7394], ["O", 0.4413, 0.804, 0.8018], ["O", 0.6599, 0.4723, 0.9032], ["Nd", 0.8728, 0.8726, 0.678], ["Nd", 0.5233, 0.6131, 0.7303], ["O", 0.3744, 0.48, 0.7689], ["Be", 0.1818, 0.6951, 0.6585], ["O", 0.8525, 0.4192, 0.7636], ["O", 0.1695, 0.3225, 0.958], ["O", 0.6452, 0.2772, 0.8687], ["Be", 0.6789, 0.4288, 0.8726], ["Be", 0.6322, 0.1702, 0.6594], ["O", 0.1762, 0.0064, 0.6901], ["O", 0.2576, 0.5911, 0.8355], ["O", 0.9516, 0.8569, 0.7243], ["O", 0.3284, 0.5518, 0.6959], ["Be", 0.2753, 0.5107, 0.6639], ["Be", 0.599, 0.8645, 0.7867], ["Nd", 0.4774, 0.2439, 0.9226], ["O", 0.034, 0.9686, 0.6432], ["Nd", 0.9289, 0.2925, 0.6973], ["Be", 0.1832, 0.1731, 0.8848], ["O", 0.5244, 0.6653, 0.8376], ["Be", 0.5122, 0.8807, 0.7348], ["O", 0.0331, 0.5555, 0.6469], ["Be", 0.6548, 0.6607, 0.9584], ["Be", 0.981, 0.3701, 0.7577], ["O", 0.8912, 0.3886, 0.8971], ["Be", 0.418, 0.7235, 0.8344], ["Nd", 0.9581, 0.8883, 0.9248], ["O", 0.7799, 0.7321, 0.8855], ["O", 0.666, 0.804, 0.9636], ["Nd", 0.0772, 0.9103, 0.8456], ["O", 0.3111, 0.6557, 0.6456], ["O", 0.653, 0.7952, 0.6469], ["O", 0.5093, 0.0643, 0.8107], ["O", 0.2435, 0.6451, 0.9052], ["O", 0.3469, 0.2481, 0.8793], ["O", 0.0259, 0.4964, 0.9595], ["O", 0.0198, 0.0419, 0.9626], ["Be", 0.1143, 0.9276, 0.7183], ["O", 0.1903, 0.8366, 0.6456], ["O", 0.6099, 0.8435, 0.7149], ["Nd", 0.9561, 0.2176, 0.9151], ["O", 0.1705, 0.3706, 0.6499], ["Nd", 0.7112, 0.1812, 0.7833], ["O", 0.8915, 0.0728, 0.696], ["O", 0.8783, 0.5157, 0.6926], ["O", 0.1195, 0.8721, 0.8943], ["O", 0.3108, 0.1782, 0.9589], ["Nd", 0.0869, 0.5597, 0.87], ["Nd", 0.6391, 0.4261, 0.6837], ["O", 0.2495, 0.0486, 0.8135], ["O", 0.726, 0.976, 0.8115], ["Nd", 0.6272, 0.9592, 0.939], ["O", 0.4274, 0.244, 0.7024], ["O", 0.3695, 0.3574, 0.8205], ["O", 0.8849, 0.2168, 0.7442], ["O", 0.0928, 0.6979, 0.7872], ["O", 0.4823, 0.8677, 0.8538], ["O", 0.8168, 0.1494, 0.8686], ["Nd", 0.4685, 0.2241, 0.8347], ["Be", 0.5001, 0.9339, 0.8242], ["Nd", 0.3245, 0.5426, 0.9368], ["Nd", 0.9567, 0.631, 0.7362], ["Be", 0.841, 0.9272, 0.8076], ["Be", 0.312, 0.1444, 0.6817], ["O", 0.9529, 0.6667, 0.8518], ["O", 0.2272, 0.719, 0.6923], ["Nd", 0.2627, 0.8404, 0.9254], ["Nd", 0.2983, 0.9346, 0.7786], ["Be", 0.2395, 0.6049, 0.7143], ["O", 0.6552, 0.3311, 0.9589], ["Be", 0.6093, 0.644, 0.6587], ["O", 0.3168, 0.1275, 0.648], ["O", 0.8016, 0.6692, 0.9584], ["O", 0.1314, 0.3629, 0.8777], ["O", 0.678, 0.3106, 0.6445], ["O", 0.3051, 0.1335, 0.7545]]}, "definitions": "The barrier for holes is the channel's valence edge less the insulator's, and that for electrons is the insulator's conduction edge less the channel's. By our own rule, the glass's valence edge passes over one filled level for every 20 anions, which in oxides usually puts it 0.2 to 0.7 eV under the highest, and with nitrogen can put it further. Its conduction edge passes over up to as many empty levels that are spread over fewer than ten atoms.", "run_times": ["r²SCAN and HSE06 on the channel's crystal in our DFT code (4 atoms): 11 s on 16 vCPUs (Intel Xeon).", "melt, quench and vibrations of the glass with PET-MAD, 6 runs (117 atoms): 1,978 to 2,668 s each on 4 vCPUs (AMD EPYC).", "r²SCAN relaxation of the glass in our DFT code, 6 runs (117 atoms): 189 to 383 s each on 16 vCPUs (AMD EPYC, Intel Xeon).", "levels of the glass in our DFT code, once with HSE06 and twice with dielectric-dependent PBE0, 6 runs (117 atoms): 188 to 441 s each on 16 vCPUs (AMD EPYC, Intel Xeon).", "melt and quench of the insulator on the channel with PET-MAD, 10 runs (294 atoms): 1,024 to 3,046 s each on 16 vCPUs (AMD EPYC).", "r²SCAN relaxation of the stack in our DFT code, 10 runs (384 atoms): 385 to 905 s each on 16 vCPUs (AMD EPYC, Intel Xeon)."]}